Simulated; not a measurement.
{"material": "Ru on CdSe(0001)", "family": "semiconductors under one contact", "design": {"semiconductor": "CdSe", "face": "(0001)", "contact": "Ru"}, "name": "Ru on CdSe(0001)", "semiconductor": "CdSe", "semiconductor_face": "(0001)", "contact": "Ru", "contact_structure": "hcp", "contact_space_group": "P6_3/mmc", "spin": "none, so any magnetic order is left out", "terminating_element": null, "segregated_element": null, "method": "Periodic cells of alternating semiconductor and contact, each with two interfaces and its own orientation of the contact, which takes the strain. The learned potential PET-MAD chose each cell's endings and arrangement. Our DFT code then relaxed all but the semiconductor's middle in r²SCAN (PAW, 480 eV). A barrier joins r²SCAN's Fermi level to the bulk's HSE06 band edges through the electrostatic potential in that middle, with spin–orbit coupling in the valence edge. It is the named face's, and the interface energy is the mean of that face's and the opposite one's. The interface energy is against the bulk semiconductor and the strained contact, whose strain energy is the learned potential's, at the chemical potentials given, which are in the middle of any range that is left free, and against the pure element for any added atoms. That with no reservoir has each cell at the potentials that favour it least, of those that the two crystals allow. A relaxation has settled once its forces are under 0.12 eV/Å and the next step promises under 0.03 eV, or once they are under 0.35 eV/Å and two steps have gained under 0.03 eV.", "check_against_measurements": {"summary": "The calculated electron barriers were compared with 84 published values, for cleanly laid metals and a few silicides on 16 semiconductors, and their difference between two semiconductors under one contact was 0.42 eV off (root mean square), or 0.38 eV without two partly finished cases. Diamond, SiC, GaN and ZnO were then set aside, as their barriers had been 0.6 to 1.2 eV off in separate checks of changing the contact, and on the other eleven it was 0.30 eV off, against 0.58 eV for predicting none, with barriers that were 0.16 eV too low on average, and nearly 0.4 eV on ZnS, ZnTe and CdTe. The difference between two contacts on one III–V crystal was worse than predicting none, and so was that between two nitrides or other such compounds on Si or Ge. On Ge, counting a later comparison, six of the seven contacts that were calculated under 0.35 eV measure 0.49 to 0.60. The ordered alloys, InAs, GaSb, AlSb, AlP, BP, BAs, BeTe, CdSe, the polar faces of CdS, compound contacts on any of these but Si and Ge, hole barriers, interface energies and the effect of changing the face are unchecked.", "properties": {"electron barrier": {"bar": "missed, with an error in a change of 0.42 eV, against a bar of 0.40 and 1.50 for predicting no change, once two partly finished cases are counted", "least_change_taken_as_resolved": "0.45 eV"}}, "failed": {"a barrier's change between two contacts on one III–V crystal": "an error in a change of 0.22 eV, against a bar of 0.40 and 0.17 for predicting no change", "a barrier's change between two nitrides or other such compounds on Si or Ge": "an error in a change of 0.36 eV, against a bar of 0.40 and 0.26 for predicting no change"}}, "notes": ["on this polar face the barrier is rough, as the potential's slope in the semiconductor's middle is followed in a straight line to the face", "every interface is clean and at 0 K; the search lets the outer 3 to 4 Å of each crystal mix, which for a reactive metal can take up most or all of the contact, as that may be only 11 Å thick", "the search is short and can miss the lowest arrangement, and the barriers have no image lowering or band bending", "the k-mesh is shifted to leave out the zone's centre, so states at a band's very edge aren't sampled; a negative barrier means that the Fermi level lies in the band, and its size is rough", "VASP supplied the band edges' small steps from the k-mesh to the true extrema, and the spin–orbit shift", "the search could add or remove outer atoms, so the element that meets the contact needn't be the one that usually ends this face"], "caution": "Some of these results are doubtful; see the notes after them.", "electron_barrier_eV": -0.53, "hole_barrier_eV": 1.95, "hse06_band_gap_eV": 1.41, "interface_energy_J_per_m2": 1.49, "interface_energy_with_no_reservoir_J_per_m2": 2.0, "values_are": "means over the cells", "cells_without_a_result": 0, "barrier_standard_error_eV": 0.1, "barrier_standard_error_is": "from the 0.14 eV by which such a contact's cells usually scatter", "chemical_potentials_against_the_elements_eV": {"Cd": -0.76, "Se": -0.76, "Ru": 0.0}, "cells": [{"contact_face": "(0001)", "contact_strains_percent": [-2.4, -2.4], "area_angstrom2": 114.5, "formula": "Cd47Ru133Se57", "electron_barrier_eV": -0.6, "hole_barrier_eV": 2.01, "interface_energy_J_per_m2": 1.48, "rough_electron_barrier_at_the_opposite_face_eV": 0.48, "depth_of_the_deepest_atom_whose_bonding_differs_from_the_bulks_angstrom": 3.4, "k_mesh": [4, 4, 1], "largest_force_eV_per_angstrom": 0.087, "relaxation_settled": true, "thickest_mixed_layer_angstrom": 0.0, "contact_atoms": 133, "contact_atoms_over_3.6_angstrom_from_the_semiconductors": 95, "structure_from_the_learned_potential": {"lattice_angstrom": [[-2.173, 11.292, 0.0], [-8.692, -7.528, 0.0], [0.481, -1.503, 41.041]], "species": ["Ru", "Ru", "Ru", "Ru", "Ru", "Ru", "Ru", "Ru", "Ru", "Ru", "Ru", "Ru", "Ru", "Ru", "Ru", "Ru", "Ru", "Ru", "Ru", "Ru", "Ru", "Ru", "Ru", "Ru", "Ru", "Ru", "Ru", "Ru", "Ru", "Ru", "Ru", "Ru", "Ru", "Ru", "Ru", "Ru", "Ru", "Ru", "Se", "Se", "Se", "Se", "Se", "Se", "Cd", "Cd", "Cd", "Cd", "Cd", "Se", "Se", "Se", "Se", "Se", "Se", "Se", "Cd", "Cd", "Cd", "Cd", "Cd", "Cd", "Cd", "Se", "Se", "Se", "Se", "Se", "Se", "Se", "Cd", "Cd", "Cd", "Cd", "Cd", "Cd", "Cd", "Se", "Se", "Se", "Se", "Se", "Se", "Se", "Cd", "Cd", "Cd", "Cd", "Cd", "Cd", "Cd", "Se", "Se", "Se", "Se", "Se", "Se", "Se", "Cd", "Cd", "Cd", "Cd", "Cd", "Cd", "Cd", "Se", "Se", "Se", "Se", "Se", "Se", "Se", "Cd", "Cd", "Cd", "Cd", "Cd", "Cd", "Cd", "Se", "Se", "Se", "Se", "Se", "Se", "Se", "Cd", "Cd", "Cd", "Cd", "Cd", "Cd", "Cd", "Se", "Se", "Se", "Se", "Se", "Se", "Se", "Se", "Se", "Ru", "Ru", "Ru", "Ru", "Ru", "Ru", "Ru", "Ru", "Ru", "Ru", "Ru", "Ru", "Ru", "Ru", "Ru", "Ru", "Ru", "Ru", "Ru", "Ru", "Ru", "Ru", "Ru", "Ru", "Ru", "Ru", "Ru", "Ru", "Ru", "Ru", "Ru", "Ru", "Ru", "Ru", "Ru", "Ru", "Ru", "Ru", "Ru", "Ru", "Ru", "Ru", "Ru", "Ru", "Ru", "Ru", "Ru", "Ru", "Ru", "Ru", "Ru", "Ru", "Ru", "Ru", "Ru", "Ru", "Ru", "Ru", "Ru", "Ru", "Ru", "Ru", "Ru", "Ru", "Ru", "Ru", "Ru", "Ru", "Ru", "Ru", "Ru", "Ru", "Ru", "Ru", "Ru", "Ru", "Ru", "Ru", "Ru", "Ru", "Ru", "Ru", "Ru", "Ru", "Ru", "Ru", "Ru", "Ru", "Ru", "Ru", "Ru", "Ru", "Ru", "Ru", "Ru"], "cartesian_positions_angstrom": [[-4.219, 5.687, -16.489], [-8.468, -2.817, -16.459], [-5.364, 0.549, -16.45], [-7.893, -0.233, -16.449], [-4.788, 3.126, -16.441], [-3.663, 8.277, -16.444], [-1.715, 6.485, -16.442], [-5.952, -2.035, -16.439], [-9.034, -5.394, -16.421], [-2.858, 1.349, -16.428], [-6.201, 7.474, -16.429], [-7.336, 2.334, -16.418], [-6.76, 4.906, -16.41], [-3.434, -1.228, -16.414], [-0.914, -0.447, -16.404], [-9.822, 1.55, -16.404], [-9.26, 4.088, -16.393], [-2.281, 3.912, -16.408], [-6.501, -4.594, -16.392], [-3.227, 6.816, -14.4], [-6.87, 0.883, -14.377], [-5.696, 6.036, -14.374], [-8.009, -4.256, -14.366], [-5.13, 8.594, -14.374], [-7.454, -1.687, -14.374], [-6.278, 3.436, -14.355], [-8.565, -6.851, -14.329], [-4.938, -0.884, -14.34], [-3.775, 4.252, -14.339], [-9.374, 0.085, -14.332], [-2.649, 9.401, -14.323], [-4.343, 1.651, -14.324], [-1.247, 5.054, -14.316], [-2.41, -0.125, -14.306], [-1.8, 2.446, -14.303], [-8.197, 5.235, -14.293], [-8.787, 2.648, -14.178], [-5.492, -3.483, -14.144], [-1.882, 6.603, -12.375], [-6.1, -1.86, -12.36], [-4.782, 3.099, -12.355], [-8.848, -5.383, -12.351], [-6.985, 6.314, -12.324], [-2.061, -1.69, -12.317], [-4.111, 0.257, -11.837], [-8.126, 0.609, -11.837], [-10.362, 3.05, -11.789], [-2.163, 3.937, -11.747], [-7.543, 3.6, -11.754], [-8.614, -0.001, -9.331], [-4.315, 0.031, -9.27], [-2.179, 11.216, -9.284], [-6.637, 3.82, -9.278], [-4.378, 7.483, -9.488], [-6.536, -3.775, -9.464], [-2.168, 3.78, -9.18], [-8.568, -5.012, -8.426], [-2.276, 6.378, -8.434], [-6.491, -1.382, -8.427], [-8.708, 2.462, -8.354], [-2.171, -1.431, -8.423], [-4.431, 2.554, -8.425], [-6.549, 6.422, -8.431], [-8.692, -5.018, -5.757], [-2.173, 6.273, -5.757], [-6.519, -1.255, -5.757], [-8.692, 2.509, -5.757], [-2.173, -1.255, -5.757], [-4.346, 2.509, -5.757], [-6.519, 6.273, -5.757], [-6.519, -3.764, -4.877], [-8.692, 0.0, -4.877], [-4.346, 0.0, -4.877], [-6.519, 3.764, -4.877], [0.0, 0.0, -4.877], [-2.173, 3.764, -4.877], [-4.346, 7.528, -4.877], [-6.519, -3.764, -2.212], [-8.692, 0.0, -2.212], [-4.346, 0.0, -2.212], [-6.519, 3.764, -2.212], [0.0, 0.0, -2.212], [-2.173, 3.764, -2.212], [-4.346, 7.528, -2.212], [-8.692, -5.018, -1.332], [-2.173, 6.273, -1.332], [-6.519, -1.255, -1.332], [-8.692, 2.509, -1.332], [-2.173, -1.255, -1.332], [-4.346, 2.509, -1.332], [-6.519, 6.273, -1.332], [-8.692, -5.018, 1.332], [-2.173, 6.273, 1.332], [-6.519, -1.255, 1.332], [-8.692, 2.509, 1.332], [-2.173, -1.255, 1.332], [-4.346, 2.509, 1.332], [-6.519, 6.273, 1.332], [-6.519, -3.764, 2.212], [-8.692, 0.0, 2.212], [-4.346, 0.0, 2.212], [-6.519, 3.764, 2.212], [0.0, 0.0, 2.212], [-2.173, 3.764, 2.212], [-4.346, 7.528, 2.212], [-6.519, -3.764, 4.877], [-8.692, 0.0, 4.877], [-4.346, 0.0, 4.877], [-6.519, 3.764, 4.877], [0.0, 0.0, 4.877], [-2.173, 3.764, 4.877], [-4.346, 7.528, 4.877], [-8.692, -5.018, 5.757], [-2.173, 6.273, 5.757], [-6.519, -1.255, 5.757], [-8.692, 2.509, 5.757], [-2.173, -1.255, 5.757], [-4.346, 2.509, 5.757], [-6.519, 6.273, 5.757], [-8.7, -4.99, 8.425], [-2.21, 6.261, 8.468], [-6.528, -1.283, 8.462], [-8.704, 2.476, 8.442], [-2.185, -1.279, 8.462], [-4.33, 2.497, 8.43], [-6.459, 6.277, 8.433], [-6.518, 3.759, 9.163], [-0.017, 0.018, 9.161], [-6.493, -3.798, 9.239], [-8.706, -0.052, 9.294], [-2.187, 3.771, 9.353], [-4.341, -0.004, 9.298], [-4.341, 7.509, 9.504], [-8.466, -2.746, 11.784], [-3.944, 5.589, 11.807], [-6.1, -4.749, 11.818], [-2.219, 2.442, 11.846], [-5.262, 0.266, 11.866], [-3.004, -2.523, 11.892], [-6.562, 3.452, 11.893], [-8.511, -7.286, 11.899], [-9.399, 0.341, 11.921], [-7.457, -5.82, 13.6], [-5.82, 1.914, 13.635], [-0.83, 3.561, 13.608], [-4.637, 7.109, 13.652], [-6.922, -3.206, 13.63], [-5.225, 4.537, 13.656], [-1.389, 0.938, 13.677], [-8.905, -1.38, 13.701], [-1.912, -1.616, 13.898], [-6.349, -0.643, 13.882], [-4.44, -2.406, 13.914], [-2.15, 7.928, 13.922], [-2.748, 5.329, 13.906], [-3.884, 0.169, 13.92], [-8.338, 1.187, 13.938], [-7.77, 3.708, 13.943], [-7.182, 6.322, 13.934], [-3.319, 2.745, 13.934], [-10.26, 2.919, 13.97], [-7.987, -4.326, 15.79], [-1.197, 4.978, 15.89], [-5.659, 5.972, 15.917], [-7.434, -1.764, 15.909], [-6.82, 0.838, 15.942], [-8.568, -6.871, 15.935], [-5.117, 8.55, 15.953], [-3.195, 6.779, 15.948], [-4.9, -0.956, 15.959], [-2.35, -0.145, 15.954], [-1.787, 2.404, 15.93], [-6.254, 3.404, 15.951], [-8.231, 5.198, 15.952], [-4.35, 1.624, 15.958], [-9.352, 0.034, 15.972], [-3.774, 4.208, 15.959], [-5.48, -3.526, 15.969], [-2.621, 9.346, 16.008], [-8.772, 2.611, 16.029], [-10.275, 2.956, 18.143], [-7.744, 3.744, 18.136], [-7.532, -5.762, 18.093], [-0.768, 3.534, 18.075], [-7.173, 6.306, 18.113], [-6.967, -3.205, 18.088], [-8.898, -1.42, 18.107], [-4.668, 7.102, 18.117], [-4.436, -2.408, 18.127], [-6.39, -0.629, 18.113], [-8.319, 1.15, 18.143], [-2.15, 7.89, 18.14], [-1.932, -1.613, 18.142], [-3.862, 0.172, 18.129], [-5.813, 1.956, 18.123], [-1.344, 0.966, 18.12], [-3.288, 2.743, 18.103], [-5.241, 4.529, 18.117], [-2.709, 5.319, 18.105], [-8.551, -6.892, 20.282], [-8.214, 5.19, 20.273], [-7.984, -4.322, 20.263], [-1.23, 4.986, 20.261], [-5.471, -3.531, 20.262], [-7.411, -1.749, 20.268], [-9.354, 0.033, 20.284], [-5.124, 8.553, 20.288], [-4.895, -0.953, 20.269], [-6.836, 0.829, 20.284], [-8.782, 2.613, 20.286], [-2.608, 9.349, 20.289], [-2.376, -0.158, 20.285], [-4.324, 1.624, 20.271], [-6.267, 3.404, 20.294], [-1.802, 2.417, 20.263], [-3.75, 4.198, 20.261], [-5.696, 5.981, 20.28], [-3.18, 6.771, 20.274], [-10.268, 2.941, 22.449], [-7.76, 3.735, 22.445], [-7.518, -5.778, 22.434], [-0.778, 3.534, 22.416], [-7.186, 6.31, 22.431], [-6.953, -3.199, 22.42], [-8.9, -1.415, 22.429], [-4.67, 7.099, 22.436], [-4.438, -2.411, 22.431], [-6.38, -0.62, 22.419], [-8.325, 1.161, 22.437], [-2.145, 7.896, 22.434], [-1.92, -1.614, 22.439], [-3.864, 0.169, 22.428], [-5.809, 1.951, 22.443], [-1.344, 0.964, 22.427], [-3.286, 2.737, 22.409], [-5.238, 4.528, 22.427], [-2.715, 5.321, 22.416]]}, "structure_relaxed_in_r2scan": {"lattice_angstrom": [[-2.173, 11.292, 0.0], [-8.692, -7.528, 0.0], [0.479, -1.504, 41.026]], "species": ["Ru", "Ru", "Ru", "Ru", "Ru", "Ru", "Ru", "Ru", "Ru", "Ru", "Ru", "Ru", "Ru", "Ru", "Ru", "Ru", "Ru", "Ru", "Ru", "Ru", "Ru", "Ru", "Ru", "Ru", "Ru", "Ru", "Ru", "Ru", "Ru", "Ru", "Ru", "Ru", "Ru", "Ru", "Ru", "Ru", "Ru", "Ru", "Se", "Se", "Se", "Se", "Se", "Se", "Cd", "Cd", "Cd", "Cd", "Cd", "Se", "Se", "Se", "Se", "Se", "Se", "Se", "Cd", "Cd", "Cd", "Cd", "Cd", "Cd", "Cd", "Se", "Se", "Se", "Se", "Se", "Se", "Se", "Cd", "Cd", "Cd", "Cd", "Cd", "Cd", "Cd", "Se", "Se", "Se", "Se", "Se", "Se", "Se", "Cd", "Cd", "Cd", "Cd", "Cd", "Cd", "Cd", "Se", "Se", "Se", "Se", "Se", "Se", "Se", "Cd", "Cd", "Cd", "Cd", "Cd", "Cd", "Cd", "Se", "Se", "Se", "Se", "Se", "Se", "Se", "Cd", "Cd", "Cd", "Cd", "Cd", "Cd", "Cd", "Se", "Se", "Se", "Se", "Se", "Se", "Se", "Cd", "Cd", "Cd", "Cd", "Cd", "Cd", "Cd", "Se", "Se", "Se", "Se", "Se", "Se", "Se", "Se", "Se", "Ru", "Ru", "Ru", "Ru", "Ru", "Ru", "Ru", "Ru", "Ru", "Ru", "Ru", "Ru", "Ru", "Ru", "Ru", "Ru", "Ru", "Ru", "Ru", "Ru", "Ru", "Ru", "Ru", "Ru", "Ru", "Ru", "Ru", "Ru", "Ru", "Ru", "Ru", "Ru", "Ru", "Ru", "Ru", "Ru", "Ru", "Ru", "Ru", "Ru", "Ru", "Ru", "Ru", "Ru", "Ru", "Ru", "Ru", "Ru", "Ru", "Ru", "Ru", "Ru", "Ru", "Ru", "Ru", "Ru", "Ru", "Ru", "Ru", "Ru", "Ru", "Ru", "Ru", "Ru", "Ru", "Ru", "Ru", "Ru", "Ru", "Ru", "Ru", "Ru", "Ru", "Ru", "Ru", "Ru", "Ru", "Ru", "Ru", "Ru", "Ru", "Ru", "Ru", "Ru", "Ru", "Ru", "Ru", "Ru", "Ru", "Ru", "Ru", "Ru", "Ru", "Ru", "Ru"], "cartesian_positions_angstrom": [[-4.225, 5.695, -16.469], [-8.466, -2.815, -16.44], [-5.373, 0.552, -16.423], [-7.892, -0.24, -16.44], [-4.797, 3.127, -16.444], [-3.664, 8.27, -16.429], [-1.725, 6.496, -16.436], [-5.957, -2.02, -16.46], [-9.031, -5.398, -16.416], [-2.853, 1.348, -16.427], [-6.192, 7.481, -16.436], [-7.319, 2.328, -16.412], [-6.746, 4.9, -16.414], [-3.441, -1.231, -16.408], [-0.918, -0.436, -16.413], [-9.823, 1.545, -16.401], [-9.266, 4.098, -16.39], [-2.283, 3.907, -16.405], [-6.512, -4.594, -16.395], [-3.228, 6.807, -14.373], [-6.885, 0.873, -14.356], [-5.707, 6.042, -14.378], [-8.011, -4.259, -14.355], [-5.131, 8.598, -14.376], [-7.444, -1.702, -14.377], [-6.269, 3.429, -14.35], [-8.57, -6.844, -14.32], [-4.942, -0.894, -14.337], [-3.783, 4.248, -14.333], [-9.375, 0.07, -14.34], [-2.652, 9.408, -14.334], [-4.336, 1.657, -14.3], [-1.257, 5.06, -14.325], [-2.41, -0.139, -14.308], [-1.802, 2.449, -14.299], [-8.187, 5.233, -14.306], [-8.797, 2.657, -14.204], [-5.496, -3.49, -14.151], [-1.876, 6.602, -12.358], [-6.1, -1.854, -12.36], [-4.783, 3.119, -12.342], [-8.844, -5.373, -12.343], [-6.983, 6.325, -12.333], [-2.055, -1.711, -12.324], [-4.071, 0.268, -11.87], [-8.13, 0.619, -11.862], [-10.358, 3.038, -11.82], [-2.165, 3.944, -11.78], [-7.558, 3.604, -11.787], [-8.616, 0.008, -9.324], [-4.313, 0.034, -9.282], [-2.185, 11.209, -9.291], [-6.637, 3.812, -9.28], [-4.378, 7.474, -9.458], [-6.542, -3.779, -9.426], [-2.168, 3.776, -9.189], [-8.583, -5.028, -8.44], [-2.257, 6.373, -8.446], [-6.492, -1.375, -8.442], [-8.711, 2.47, -8.358], [-2.178, -1.427, -8.437], [-4.43, 2.554, -8.439], [-6.552, 6.408, -8.441], [-8.692, -5.018, -5.757], [-2.173, 6.273, -5.757], [-6.519, -1.255, -5.757], [-8.692, 2.509, -5.757], [-2.173, -1.255, -5.757], [-4.346, 2.509, -5.757], [-6.519, 6.273, -5.757], [-6.519, -3.764, -4.877], [-8.692, 0.0, -4.877], [-4.346, 0.0, -4.877], [-6.519, 3.764, -4.877], [0.0, 0.0, -4.877], [-2.173, 3.764, -4.877], [-4.346, 7.528, -4.877], [-6.519, -3.764, -2.212], [-8.692, 0.0, -2.212], [-4.346, 0.0, -2.212], [-6.519, 3.764, -2.212], [0.0, 0.0, -2.212], [-2.173, 3.764, -2.212], [-4.346, 7.528, -2.212], [-8.692, -5.018, -1.332], [-2.173, 6.273, -1.332], [-6.519, -1.255, -1.332], [-8.692, 2.509, -1.332], [-2.173, -1.255, -1.332], [-4.346, 2.509, -1.332], [-6.519, 6.273, -1.332], [-8.692, -5.018, 1.332], [-2.173, 6.273, 1.332], [-6.519, -1.255, 1.332], [-8.692, 2.509, 1.332], [-2.173, -1.255, 1.332], [-4.346, 2.509, 1.332], [-6.519, 6.273, 1.332], [-6.519, -3.764, 2.212], [-8.692, 0.0, 2.212], [-4.346, 0.0, 2.212], [-6.519, 3.764, 2.212], [0.0, 0.0, 2.212], [-2.173, 3.764, 2.212], [-4.346, 7.528, 2.212], [-6.519, -3.764, 4.877], [-8.692, 0.0, 4.877], [-4.346, 0.0, 4.877], [-6.519, 3.764, 4.877], [0.0, 0.0, 4.877], [-2.173, 3.764, 4.877], [-4.346, 7.528, 4.877], [-8.692, -5.018, 5.757], [-2.173, 6.273, 5.757], [-6.519, -1.255, 5.757], [-8.692, 2.509, 5.757], [-2.173, -1.255, 5.757], [-4.346, 2.509, 5.757], [-6.519, 6.273, 5.757], [-8.707, -4.986, 8.411], [-2.205, 6.274, 8.451], [-6.512, -1.278, 8.454], [-8.695, 2.477, 8.432], [-2.178, -1.276, 8.442], [-4.316, 2.509, 8.42], [-6.457, 6.284, 8.422], [-6.506, 3.763, 9.165], [-0.009, 0.021, 9.167], [-6.5, -3.802, 9.23], [-8.692, -0.055, 9.307], [-2.178, 3.796, 9.376], [-4.322, 0.01, 9.288], [-4.335, 7.509, 9.52], [-8.471, -2.733, 11.803], [-3.942, 5.583, 11.82], [-6.093, -4.722, 11.829], [-2.206, 2.44, 11.84], [-5.279, 0.254, 11.862], [-2.992, -2.526, 11.881], [-6.563, 3.444, 11.9], [-8.504, -7.298, 11.91], [-9.413, 0.365, 11.917], [-7.447, -5.817, 13.604], [-5.802, 1.902, 13.638], [-0.83, 3.556, 13.602], [-4.641, 7.098, 13.647], [-6.917, -3.205, 13.632], [-5.216, 4.527, 13.657], [-1.387, 0.933, 13.686], [-8.925, -1.373, 13.692], [-1.918, -1.622, 13.904], [-6.344, -0.653, 13.884], [-4.434, -2.413, 13.907], [-2.145, 7.926, 13.94], [-2.747, 5.332, 13.926], [-3.886, 0.155, 13.924], [-8.347, 1.175, 13.95], [-7.769, 3.693, 13.951], [-7.164, 6.31, 13.951], [-3.318, 2.741, 13.932], [-10.255, 2.921, 13.986], [-7.989, -4.337, 15.799], [-1.205, 4.973, 15.894], [-5.653, 5.966, 15.921], [-7.433, -1.762, 15.921], [-6.825, 0.827, 15.938], [-8.566, -6.869, 15.958], [-5.129, 8.561, 15.977], [-3.182, 6.783, 15.963], [-4.904, -0.971, 15.959], [-2.356, -0.148, 15.95], [-1.797, 2.405, 15.944], [-6.275, 3.406, 15.995], [-8.228, 5.183, 15.953], [-4.34, 1.628, 15.956], [-9.357, 0.046, 16.007], [-3.771, 4.19, 15.959], [-5.471, -3.527, 15.965], [-2.625, 9.34, 16.006], [-8.768, 2.612, 16.026], [-10.275, 2.956, 18.13], [-7.749, 3.738, 18.14], [-7.528, -5.765, 18.096], [-0.772, 3.539, 18.087], [-7.186, 6.311, 18.138], [-6.968, -3.207, 18.055], [-8.897, -1.418, 18.089], [-4.671, 7.105, 18.089], [-4.441, -2.408, 18.121], [-6.388, -0.625, 18.103], [-8.321, 1.158, 18.147], [-2.151, 7.896, 18.148], [-1.929, -1.611, 18.137], [-3.865, 0.172, 18.122], [-5.809, 1.953, 18.108], [-1.352, 0.969, 18.113], [-3.288, 2.745, 18.113], [-5.238, 4.532, 18.101], [-2.722, 5.321, 18.108], [-8.558, -6.897, 20.272], [-8.219, 5.188, 20.271], [-7.988, -4.32, 20.267], [-1.235, 4.986, 20.246], [-5.48, -3.527, 20.246], [-7.414, -1.749, 20.27], [-9.356, 0.036, 20.298], [-5.128, 8.555, 20.306], [-4.9, -0.952, 20.268], [-6.845, 0.825, 20.285], [-8.789, 2.61, 20.273], [-2.614, 9.348, 20.281], [-2.382, -0.161, 20.289], [-4.324, 1.623, 20.256], [-6.27, 3.405, 20.302], [-1.809, 2.417, 20.269], [-3.753, 4.197, 20.25], [-5.701, 5.979, 20.274], [-3.185, 6.771, 20.269], [-10.266, 2.947, 22.464], [-7.758, 3.731, 22.462], [-7.529, -5.769, 22.43], [-0.777, 3.538, 22.437], [-7.189, 6.31, 22.466], [-6.961, -3.205, 22.424], [-8.9, -1.416, 22.432], [-4.669, 7.099, 22.421], [-4.442, -2.407, 22.447], [-6.387, -0.624, 22.433], [-8.324, 1.162, 22.485], [-2.146, 7.901, 22.454], [-1.927, -1.609, 22.457], [-3.865, 0.167, 22.46], [-5.809, 1.949, 22.437], [-1.347, 0.965, 22.43], [-3.286, 2.747, 22.441], [-5.236, 4.532, 22.433], [-2.724, 5.323, 22.448]]}}, {"contact_face": "(0001)", "contact_strains_percent": [-2.4, -2.4], "area_angstrom2": 114.5, "formula": "Cd48Ru133Se57", "electron_barrier_eV": -0.46, "hole_barrier_eV": 1.88, "interface_energy_J_per_m2": 1.51, "rough_electron_barrier_at_the_opposite_face_eV": 0.09, "depth_of_the_deepest_atom_whose_bonding_differs_from_the_bulks_angstrom": 3.4, "k_mesh": [4, 4, 1], "largest_force_eV_per_angstrom": 0.105, "relaxation_settled": true, "thickest_mixed_layer_angstrom": 0.0, "contact_atoms": 133, "contact_atoms_over_3.6_angstrom_from_the_semiconductors": 95, "structure_from_the_learned_potential": {"lattice_angstrom": [[-2.173, 11.292, 0.0], [-8.692, -7.528, 0.0], [2.654, 7.744, 41.109]], "species": ["Ru", "Ru", "Ru", "Ru", "Ru", "Ru", "Ru", "Ru", "Ru", "Ru", "Ru", "Ru", "Ru", "Ru", "Ru", "Ru", "Ru", "Ru", "Ru", "Ru", "Ru", "Ru", "Ru", "Ru", "Ru", "Ru", "Ru", "Ru", "Ru", "Ru", "Ru", "Ru", "Ru", "Ru", "Ru", "Ru", "Ru", "Ru", "Se", "Se", "Se", "Se", "Se", "Se", "Cd", "Cd", "Cd", "Cd", "Cd", "Cd", "Se", "Se", "Se", "Se", "Se", "Se", "Se", "Cd", "Cd", "Cd", "Cd", "Cd", "Cd", "Cd", "Se", "Se", "Se", "Se", "Se", "Se", "Se", "Cd", "Cd", "Cd", "Cd", "Cd", "Cd", "Cd", "Se", "Se", "Se", "Se", "Se", "Se", "Se", "Cd", "Cd", "Cd", "Cd", "Cd", "Cd", "Cd", "Se", "Se", "Se", "Se", "Se", "Se", "Se", "Cd", "Cd", "Cd", "Cd", "Cd", "Cd", "Cd", "Se", "Se", "Se", "Se", "Se", "Se", "Se", "Cd", "Cd", "Cd", "Cd", "Cd", "Cd", "Cd", "Se", "Se", "Se", "Se", "Se", "Se", "Se", "Cd", "Cd", "Cd", "Cd", "Cd", "Cd", "Cd", "Se", "Se", "Se", "Se", "Se", "Se", "Se", "Se", "Se", "Ru", "Ru", "Ru", "Ru", "Ru", "Ru", "Ru", "Ru", "Ru", "Ru", "Ru", "Ru", "Ru", "Ru", "Ru", "Ru", "Ru", "Ru", "Ru", "Ru", "Ru", "Ru", "Ru", "Ru", "Ru", "Ru", "Ru", "Ru", "Ru", "Ru", "Ru", "Ru", "Ru", "Ru", "Ru", "Ru", "Ru", "Ru", "Ru", "Ru", "Ru", "Ru", "Ru", "Ru", "Ru", "Ru", "Ru", "Ru", "Ru", "Ru", "Ru", "Ru", "Ru", "Ru", "Ru", "Ru", "Ru", "Ru", "Ru", "Ru", "Ru", "Ru", "Ru", "Ru", "Ru", "Ru", "Ru", "Ru", "Ru", "Ru", "Ru", "Ru", "Ru", "Ru", "Ru", "Ru", "Ru", "Ru", "Ru", "Ru", "Ru", "Ru", "Ru", "Ru", "Ru", "Ru", "Ru", "Ru", "Ru", "Ru", "Ru", "Ru", "Ru", "Ru", "Ru"], "cartesian_positions_angstrom": [[-6.816, 5.828, -16.511], [-2.356, -0.715, -16.509], [-4.188, 6.044, -16.516], [-1.553, 6.223, -16.508], [-3.061, 8.384, -16.513], [-5.66, 8.199, -16.508], [-9.096, 1.077, -16.498], [-7.608, -1.109, -16.492], [-6.467, 1.277, -16.479], [-5.339, 3.631, -16.463], [-2.698, 3.838, -16.465], [-10.588, 3.261, -16.464], [-8.766, -3.51, -16.46], [-4.992, -0.903, -16.46], [-6.138, -3.29, -16.458], [-7.962, 3.443, -16.458], [-1.193, 1.676, -16.452], [-3.856, 1.472, -16.448], [-7.294, -5.657, -16.444], [-1.785, 9.242, -14.449], [-8.975, -0.444, -14.442], [-4.077, 4.517, -14.436], [-4.876, -2.425, -14.406], [-1.112, 0.143, -14.395], [-6.708, 4.321, -14.393], [-5.552, 6.694, -14.401], [-6.002, -4.818, -14.39], [-7.491, -2.627, -14.39], [-3.713, -0.058, -14.388], [-4.412, 9.053, -14.394], [-1.439, 4.715, -14.387], [-2.584, 2.351, -14.373], [-6.367, -0.252, -14.38], [-2.927, 6.874, -14.382], [-7.854, 1.921, -14.369], [-9.35, 4.077, -14.352], [-5.217, 2.128, -14.276], [-8.642, -5.007, -14.224], [-1.481, 6.304, -12.434], [-6.743, 5.853, -12.401], [-2.351, -0.77, -12.4], [-6.226, -1.777, -12.376], [-9.34, 2.354, -12.357], [-3.92, 3.213, -12.348], [-4.228, 7.514, -11.948], [-6.739, 3.006, -11.823], [-4.868, 0.539, -11.82], [-8.729, -6.708, -11.815], [-7.092, -4.32, -11.79], [-1.249, 3.507, -11.788], [-4.319, 7.522, -9.347], [-6.538, 3.677, -9.288], [-4.425, 0.052, -9.282], [-0.007, 0.038, -9.279], [-2.079, 3.806, -9.273], [-8.674, 0.032, -9.52], [-6.517, -3.782, -9.262], [-8.664, -5.022, -8.336], [-2.027, 6.369, -8.422], [-6.667, -1.193, -8.411], [-8.721, 2.384, -8.397], [-2.205, -1.232, -8.448], [-4.28, 2.549, -8.402], [-6.502, 6.238, -8.441], [-8.692, -5.018, -5.757], [-2.173, 6.273, -5.757], [-6.519, -1.255, -5.757], [-8.692, 2.509, -5.757], [-2.173, -1.255, -5.757], [-4.346, 2.509, -5.757], [-6.519, 6.273, -5.757], [-6.519, -3.764, -4.877], [-8.692, 0.0, -4.877], [-4.346, 0.0, -4.877], [-6.519, 3.764, -4.877], [0.0, 0.0, -4.877], [-2.173, 3.764, -4.877], [-4.346, 7.528, -4.877], [-6.519, -3.764, -2.212], [-8.692, 0.0, -2.212], [-4.346, 0.0, -2.212], [-6.519, 3.764, -2.212], [0.0, 0.0, -2.212], [-2.173, 3.764, -2.212], [-4.346, 7.528, -2.212], [-8.692, -5.018, -1.332], [-2.173, 6.273, -1.332], [-6.519, -1.255, -1.332], [-8.692, 2.509, -1.332], [-2.173, -1.255, -1.332], [-4.346, 2.509, -1.332], [-6.519, 6.273, -1.332], [-8.692, -5.018, 1.332], [-2.173, 6.273, 1.332], [-6.519, -1.255, 1.332], [-8.692, 2.509, 1.332], [-2.173, -1.255, 1.332], [-4.346, 2.509, 1.332], [-6.519, 6.273, 1.332], [-6.519, -3.764, 2.212], [-8.692, 0.0, 2.212], [-4.346, 0.0, 2.212], [-6.519, 3.764, 2.212], [0.0, 0.0, 2.212], [-2.173, 3.764, 2.212], [-4.346, 7.528, 2.212], [-6.519, -3.764, 4.877], [-8.692, 0.0, 4.877], [-4.346, 0.0, 4.877], [-6.519, 3.764, 4.877], [0.0, 0.0, 4.877], [-2.173, 3.764, 4.877], [-4.346, 7.528, 4.877], [-8.692, -5.018, 5.757], [-2.173, 6.273, 5.757], [-6.519, -1.255, 5.757], [-8.692, 2.509, 5.757], [-2.173, -1.255, 5.757], [-4.346, 2.509, 5.757], [-6.519, 6.273, 5.757], [-8.748, -5.029, 8.457], [-2.21, 6.316, 8.429], [-6.531, -1.225, 8.483], [-8.663, 2.456, 8.451], [-2.159, -1.188, 8.43], [-4.326, 2.482, 8.448], [-6.581, 6.278, 8.42], [-4.411, 7.576, 9.131], [-6.496, 3.743, 9.202], [-6.589, -3.752, 9.289], [-2.203, 3.822, 9.314], [-8.713, -0.022, 9.416], [0.046, -0.013, 9.36], [-4.367, 0.003, 9.417], [-6.131, 1.018, 11.845], [-5.646, -3.13, 11.843], [-3.293, 4.232, 11.859], [-2.933, 0.085, 11.872], [-4.696, 7.96, 11.872], [-10.056, 2.931, 11.89], [-6.449, 4.414, 11.877], [-9.362, -1.13, 11.906], [-8.313, -4.965, 11.921], [-2.949, -1.627, 13.647], [-6.062, 2.724, 13.641], [-6.327, 7.316, 13.663], [-2.164, 5.333, 13.686], [-7.968, -6.605, 13.686], [-4.517, 0.57, 13.691], [-4.869, 5.096, 13.705], [-6.812, -4.166, 13.729], [-5.671, -1.805, 13.88], [-3.332, 2.932, 13.898], [-8.654, 2.542, 13.93], [-9.756, 0.171, 13.958], [-8.269, -1.976, 13.941], [-2.546, 9.857, 13.946], [-7.142, 0.356, 13.942], [-7.522, 4.933, 13.922], [-1.886, 0.79, 13.941], [-0.762, 3.128, 13.948], [-3.674, 7.486, 13.951], [-4.253, -2.484, 15.862], [-4.645, 2.072, 15.904], [-3.476, 4.474, 15.916], [-6.092, 4.26, 15.914], [-4.975, 6.613, 15.921], [-7.229, 1.896, 15.959], [-7.605, 6.462, 15.936], [-3.145, -0.11, 15.949], [-0.492, 0.11, 15.968], [-9.548, -2.856, 15.97], [-8.761, 4.077, 15.968], [-6.888, -2.696, 15.958], [-5.743, -0.279, 15.963], [-8.051, -5.055, 15.973], [-3.849, 9.012, 15.979], [-9.882, 1.701, 16.01], [-2.319, 6.815, 16.002], [-8.405, -0.498, 16.012], [-2.002, 2.28, 16.015], [-8.614, 2.546, 18.149], [-7.939, -6.57, 18.142], [-7.473, 4.92, 18.112], [-6.792, -4.199, 18.129], [-8.274, -2.021, 18.146], [-4.849, 5.118, 18.113], [-6.336, 7.303, 18.105], [-5.641, -1.814, 18.112], [-7.133, 0.369, 18.139], [-3.711, 7.492, 18.131], [-3.034, -1.615, 18.124], [-4.5, 0.572, 18.122], [-5.988, 2.75, 18.123], [-9.772, 0.169, 18.165], [-2.572, 9.873, 18.149], [-1.879, 0.75, 18.142], [-3.379, 2.947, 18.128], [-0.727, 3.141, 18.144], [-2.226, 5.308, 18.14], [-8.735, 4.065, 20.297], [-8.051, -5.052, 20.292], [-7.589, 6.436, 20.274], [-6.902, -2.672, 20.281], [-8.392, -0.49, 20.293], [-4.966, 6.635, 20.279], [-4.278, -2.477, 20.279], [-5.761, -0.296, 20.287], [-7.249, 1.886, 20.295], [-3.824, 9.014, 20.291], [-3.138, -0.098, 20.294], [-4.623, 2.081, 20.291], [-6.107, 4.26, 20.285], [-9.881, 1.69, 20.302], [-0.506, 0.102, 20.299], [-1.998, 2.279, 20.283], [-3.481, 4.458, 20.293], [-9.542, -2.869, 20.291], [-2.337, 6.836, 20.3], [-8.62, 2.54, 22.458], [-7.938, -6.574, 22.446], [-7.477, 4.917, 22.449], [-6.787, -4.195, 22.425], [-8.28, -2.011, 22.431], [-4.853, 5.114, 22.444], [-6.333, 7.298, 22.437], [-5.649, -1.812, 22.433], [-7.132, 0.368, 22.452], [-3.706, 7.496, 22.443], [-3.019, -1.614, 22.441], [-4.506, 0.567, 22.451], [-5.991, 2.741, 22.445], [-9.771, 0.169, 22.458], [-2.56, 9.872, 22.449], [-1.877, 0.756, 22.453], [-3.368, 2.939, 22.452], [-0.736, 3.136, 22.43], [-2.224, 5.317, 22.443]]}, "structure_relaxed_in_r2scan": {"lattice_angstrom": [[-2.173, 11.292, 0.0], [-8.692, -7.528, 0.0], [2.651, 7.748, 41.084]], "species": ["Ru", "Ru", "Ru", "Ru", "Ru", "Ru", "Ru", "Ru", "Ru", "Ru", "Ru", "Ru", "Ru", "Ru", "Ru", "Ru", "Ru", "Ru", "Ru", "Ru", "Ru", "Ru", "Ru", "Ru", "Ru", "Ru", "Ru", "Ru", "Ru", "Ru", "Ru", "Ru", "Ru", "Ru", "Ru", "Ru", "Ru", "Ru", "Se", "Se", "Se", "Se", "Se", "Se", "Cd", "Cd", "Cd", "Cd", "Cd", "Cd", "Se", "Se", "Se", "Se", "Se", "Se", "Se", "Cd", "Cd", "Cd", "Cd", "Cd", "Cd", "Cd", "Se", "Se", "Se", "Se", "Se", "Se", "Se", "Cd", "Cd", "Cd", "Cd", "Cd", "Cd", "Cd", "Se", "Se", "Se", "Se", "Se", "Se", "Se", "Cd", "Cd", "Cd", "Cd", "Cd", "Cd", "Cd", "Se", "Se", "Se", "Se", "Se", "Se", "Se", "Cd", "Cd", "Cd", "Cd", "Cd", "Cd", "Cd", "Se", "Se", "Se", "Se", "Se", "Se", "Se", "Cd", "Cd", "Cd", "Cd", "Cd", "Cd", "Cd", "Se", "Se", "Se", "Se", "Se", "Se", "Se", "Cd", "Cd", "Cd", "Cd", "Cd", "Cd", "Cd", "Se", "Se", "Se", "Se", "Se", "Se", "Se", "Se", "Se", "Ru", "Ru", "Ru", "Ru", "Ru", "Ru", "Ru", "Ru", "Ru", "Ru", "Ru", "Ru", "Ru", "Ru", "Ru", "Ru", "Ru", "Ru", "Ru", "Ru", "Ru", "Ru", "Ru", "Ru", "Ru", "Ru", "Ru", "Ru", "Ru", "Ru", "Ru", "Ru", "Ru", "Ru", "Ru", "Ru", "Ru", "Ru", "Ru", "Ru", "Ru", "Ru", "Ru", "Ru", "Ru", "Ru", "Ru", "Ru", "Ru", "Ru", "Ru", "Ru", "Ru", "Ru", "Ru", "Ru", "Ru", "Ru", "Ru", "Ru", "Ru", "Ru", "Ru", "Ru", "Ru", "Ru", "Ru", "Ru", "Ru", "Ru", "Ru", "Ru", "Ru", "Ru", "Ru", "Ru", "Ru", "Ru", "Ru", "Ru", "Ru", "Ru", "Ru", "Ru", "Ru", "Ru", "Ru", "Ru", "Ru", "Ru", "Ru", "Ru", "Ru", "Ru", "Ru"], "cartesian_positions_angstrom": [[-6.814, 5.822, -16.495], [-2.355, -0.719, -16.493], [-4.187, 6.026, -16.495], [-1.546, 6.216, -16.49], [-3.048, 8.385, -16.503], [-5.67, 8.201, -16.489], [-9.091, 1.064, -16.494], [-7.609, -1.108, -16.475], [-6.471, 1.272, -16.485], [-5.338, 3.631, -16.466], [-2.689, 3.846, -16.475], [-10.596, 3.253, -16.475], [-8.766, -3.505, -16.451], [-4.984, -0.902, -16.466], [-6.121, -3.307, -16.472], [-7.958, 3.451, -16.448], [-1.197, 1.666, -16.449], [-3.844, 1.467, -16.44], [-7.282, -5.665, -16.437], [-1.772, 9.247, -14.459], [-8.986, -0.452, -14.41], [-4.073, 4.498, -14.445], [-4.891, -2.419, -14.416], [-1.11, 0.134, -14.385], [-6.703, 4.318, -14.367], [-5.544, 6.694, -14.373], [-6.001, -4.819, -14.368], [-7.473, -2.628, -14.406], [-3.712, -0.066, -14.37], [-4.412, 9.041, -14.375], [-1.435, 4.712, -14.371], [-2.59, 2.354, -14.374], [-6.364, -0.262, -14.383], [-2.924, 6.876, -14.375], [-7.86, 1.917, -14.377], [-9.35, 4.059, -14.362], [-5.211, 2.132, -14.292], [-8.642, -5.012, -14.275], [-1.488, 6.286, -12.418], [-6.753, 5.854, -12.388], [-2.339, -0.784, -12.39], [-6.229, -1.774, -12.383], [-9.342, 2.324, -12.359], [-3.93, 3.215, -12.35], [-4.235, 7.505, -11.969], [-6.743, 2.993, -11.857], [-4.873, 0.541, -11.855], [-8.701, -6.711, -11.852], [-7.125, -4.304, -11.827], [-1.26, 3.461, -11.823], [-4.32, 7.514, -9.347], [-6.541, 3.664, -9.292], [-4.424, 0.05, -9.289], [-0.009, 0.036, -9.275], [-2.081, 3.8, -9.269], [-8.666, 0.026, -9.492], [-6.516, -3.789, -9.262], [-8.664, -5.023, -8.347], [-2.03, 6.358, -8.439], [-6.649, -1.21, -8.428], [-8.73, 2.39, -8.411], [-2.209, -1.233, -8.474], [-4.28, 2.548, -8.416], [-6.505, 6.222, -8.466], [-8.692, -5.018, -5.757], [-2.173, 6.273, -5.757], [-6.519, -1.255, -5.757], [-8.692, 2.509, -5.757], [-2.173, -1.255, -5.757], [-4.346, 2.509, -5.757], [-6.519, 6.273, -5.757], [-6.519, -3.764, -4.877], [-8.692, 0.0, -4.877], [-4.346, 0.0, -4.877], [-6.519, 3.764, -4.877], [0.0, 0.0, -4.877], [-2.173, 3.764, -4.877], [-4.346, 7.528, -4.877], [-6.519, -3.764, -2.212], [-8.692, 0.0, -2.212], [-4.346, 0.0, -2.212], [-6.519, 3.764, -2.212], [0.0, 0.0, -2.212], [-2.173, 3.764, -2.212], [-4.346, 7.528, -2.212], [-8.692, -5.018, -1.332], [-2.173, 6.273, -1.332], [-6.519, -1.255, -1.332], [-8.692, 2.509, -1.332], [-2.173, -1.255, -1.332], [-4.346, 2.509, -1.332], [-6.519, 6.273, -1.332], [-8.692, -5.018, 1.332], [-2.173, 6.273, 1.332], [-6.519, -1.255, 1.332], [-8.692, 2.509, 1.332], [-2.173, -1.255, 1.332], [-4.346, 2.509, 1.332], [-6.519, 6.273, 1.332], [-6.519, -3.764, 2.212], [-8.692, 0.0, 2.212], [-4.346, 0.0, 2.212], [-6.519, 3.764, 2.212], [0.0, 0.0, 2.212], [-2.173, 3.764, 2.212], [-4.346, 7.528, 2.212], [-6.519, -3.764, 4.877], [-8.692, 0.0, 4.877], [-4.346, 0.0, 4.877], [-6.519, 3.764, 4.877], [0.0, 0.0, 4.877], [-2.173, 3.764, 4.877], [-4.346, 7.528, 4.877], [-8.692, -5.018, 5.757], [-2.173, 6.273, 5.757], [-6.519, -1.255, 5.757], [-8.692, 2.509, 5.757], [-2.173, -1.255, 5.757], [-4.346, 2.509, 5.757], [-6.519, 6.273, 5.757], [-8.752, -5.018, 8.438], [-2.183, 6.334, 8.415], [-6.528, -1.231, 8.464], [-8.679, 2.472, 8.436], [-2.172, -1.187, 8.415], [-4.314, 2.484, 8.427], [-6.572, 6.268, 8.407], [-4.397, 7.57, 9.121], [-6.491, 3.722, 9.204], [-6.576, -3.762, 9.283], [-2.199, 3.846, 9.321], [-8.681, 0.01, 9.447], [0.019, -0.0, 9.377], [-4.377, 0.008, 9.433], [-6.132, 1.02, 11.834], [-5.659, -3.132, 11.842], [-3.261, 4.216, 11.866], [-2.941, 0.102, 11.868], [-4.678, 7.945, 11.859], [-10.048, 2.915, 11.875], [-6.46, 4.413, 11.868], [-9.372, -1.139, 11.88], [-8.29, -4.994, 11.939], [-2.944, -1.639, 13.604], [-6.055, 2.718, 13.624], [-6.323, 7.317, 13.667], [-2.163, 5.325, 13.726], [-7.951, -6.636, 13.692], [-4.532, 0.566, 13.69], [-4.863, 5.102, 13.688], [-6.8, -4.17, 13.732], [-5.676, -1.808, 13.884], [-3.335, 2.917, 13.904], [-8.653, 2.529, 13.93], [-9.753, 0.155, 13.942], [-8.275, -1.966, 13.931], [-2.538, 9.855, 13.94], [-7.14, 0.354, 13.937], [-7.515, 4.935, 13.929], [-1.876, 0.784, 13.94], [-0.748, 3.123, 13.955], [-3.666, 7.488, 13.949], [-4.247, -2.467, 15.87], [-4.646, 2.066, 15.896], [-3.495, 4.455, 15.942], [-6.099, 4.267, 15.931], [-4.962, 6.608, 15.923], [-7.238, 1.896, 15.956], [-7.607, 6.46, 15.934], [-3.133, -0.102, 15.978], [-0.502, 0.104, 15.96], [-9.541, -2.87, 15.968], [-8.746, 4.071, 15.963], [-6.898, -2.694, 15.956], [-5.74, -0.294, 15.957], [-8.063, -5.048, 16.018], [-3.843, 9.014, 15.968], [-9.882, 1.69, 16.004], [-2.323, 6.822, 16.002], [-8.395, -0.49, 16.003], [-1.998, 2.284, 15.989], [-8.621, 2.547, 18.132], [-7.937, -6.571, 18.111], [-7.469, 4.918, 18.131], [-6.788, -4.193, 18.116], [-8.279, -2.022, 18.134], [-4.854, 5.118, 18.104], [-6.336, 7.299, 18.082], [-5.65, -1.818, 18.108], [-7.132, 0.369, 18.11], [-3.714, 7.497, 18.121], [-3.027, -1.618, 18.104], [-4.504, 0.57, 18.1], [-5.99, 2.745, 18.098], [-9.773, 0.169, 18.135], [-2.57, 9.872, 18.139], [-1.887, 0.757, 18.137], [-3.37, 2.939, 18.139], [-0.734, 3.132, 18.153], [-2.23, 5.308, 18.108], [-8.734, 4.067, 20.273], [-8.054, -5.046, 20.304], [-7.592, 6.442, 20.26], [-6.909, -2.671, 20.286], [-8.396, -0.491, 20.276], [-4.966, 6.638, 20.268], [-4.278, -2.476, 20.257], [-5.765, -0.295, 20.268], [-7.248, 1.888, 20.284], [-3.827, 9.014, 20.287], [-3.142, -0.094, 20.298], [-4.629, 2.083, 20.288], [-6.111, 4.257, 20.285], [-9.882, 1.691, 20.29], [-0.509, 0.101, 20.286], [-1.996, 2.281, 20.266], [-3.482, 4.46, 20.283], [-9.541, -2.867, 20.289], [-2.339, 6.84, 20.286], [-8.619, 2.543, 22.458], [-7.937, -6.578, 22.41], [-7.474, 4.917, 22.463], [-6.792, -4.198, 22.441], [-8.28, -2.013, 22.462], [-4.85, 5.116, 22.439], [-6.334, 7.298, 22.441], [-5.647, -1.814, 22.428], [-7.136, 0.37, 22.455], [-3.713, 7.495, 22.465], [-3.022, -1.615, 22.442], [-4.511, 0.565, 22.437], [-5.995, 2.738, 22.467], [-9.772, 0.168, 22.456], [-2.56, 9.867, 22.47], [-1.879, 0.754, 22.466], [-3.369, 2.938, 22.462], [-0.738, 3.135, 22.462], [-2.222, 5.318, 22.416]]}}], "notes_on_the_results": {"notes": ["in cells 1 and 2 the two interfaces together are rich in the semiconductor's anions, as the search could choose among a face's endings and add atoms; a real contact with fewer to draw on could have another barrier", "at electron barriers under 0.16 eV the Fermi level is inside r²SCAN's own conduction band, whose electrons may hold the barrier up", "the search could add or remove atoms at the chemical potentials given, as if from a reservoir, and the interface energy includes what that gained; had the two crystals been their only source, with pure elements left over, the same cells would give 2.00 J/m², or less if those elements reacted in turn", "the calculated gap is 0.2 to 0.4 eV narrower than the measured one"]}, "run_times": ["structure search with the learned potential PET-MAD, 3 runs (100 to 238 atoms): 358 to 1,420 s each on 16 vCPUs (AMD EPYC, Intel Xeon).", "r²SCAN relaxation in our DFT code, 2 runs (237 to 238 atoms): 264 to 646 s each on 60 vCPUs (AMD EPYC, Intel Xeon).", "r²SCAN single point in our DFT code (237 atoms): 3,899 s on 60 vCPUs (AMD EPYC).", "r²SCAN single point in our DFT code (238 atoms): 770 s on 60 vCPUs (AMD EPYC)."]}